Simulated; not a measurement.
{"formula": "Ba2V3HP6O22", "space_group": "P-1", "property": "relaxed structure and formation energy", "method": {"name": "r²SCAN+U (U = 1 eV on V)", "program": "dft", "known_error": "On oxides and halides with a U in our tests, it missed measured formation enthalpies by 0.03 eV per atom and volumes by 1% on average. Its competing phases and elements may have used any of our builds. Put on one zero, their energies agreed within 0.13 meV per atom in nine of ten, but about one magnetic run in fifty ended in another state."}, "notes": ["A learned potential took the relaxation's first steps, and DFT finished it. No distortion of lower symmetry was looked for, except any that an order of spins or orbitals brings, so the crystal may be unstable against one.", "The hull is built from a list of measured and predicted phases of these elements, in the same method. Most of those were relaxed by a learned potential and then loosely by DFT, which in a few left the potential's cell as it was.", "The energies of the metals with a U, and of O₂, F₂ and Cl₂, each have a shift that is fitted to measured formation enthalpies.", "A label such as V1 counts that element's sites, in the structure's order.", "The formation energy is relative to bcc Ba, V's fitted energy, H₂ molecules, black P (measured enthalpies usually start from red P or else from white P, which lies higher) and O₂'s fitted energy.", "Our list of phases has no other structure of this formula, so none was compared.", "In our tests on oxides, the gap in r²SCAN with a U missed measured ones by 0.5 eV on average, and was about as often too wide as too narrow.", "r²SCAN+U can choose the wrong magnetic order, or give one to a crystal that really has none."], "caution": "Some of these results are doubtful; see the notes after them.", "values": {"formation_energy_eV_per_atom": -2.695, "energy_above_hull_meV_per_atom": 0, "band_gap_eV": 1.51, "gap_is_direct": false, "least_direct_gap_eV": 1.57, "density_g_per_cm3": 3.68, "volume_Å3_per_atom": 12.81, "magnetic_order": "ferromagnetic", "kind_of_order_is_decided_in_this_method": false, "net_moment_μB_per_formula_unit": 6.0, "dimensions_of_bonding": 3, "is_polar": false, "nearest_neighbours_Å": {"H–O": 1.19, "P–O": 1.5, "V–O": 1.92, "Ba–O": 2.7}, "neighbours": {"Ba": "8 O at 2.70 to 3.00 Å [1 more O at 3.30 Å]", "V1 and V2": "6 O at 1.92 to 2.09 Å [VO₆ octahedron, angles 84 to 93°]", "H": "2 O at 1.19 Å (180° apart)", "P1, P2 and P3": "4 O at 1.50 to 1.60 Å", "O1, O5 and O10": "1 P at 1.50 to 1.51 Å and 1 V at 1.92 to 2.00 Å (P–O–V 137 to 153°)", "O2, O3, O4, O7 and O11": "1 P at 1.53 to 1.54 Å, 1 V at 1.98 to 2.09 Å (P–O–V 124 to 139°) and 1 Ba at 2.70 to 2.96 Å", "O6": "1 P at 1.53 Å and 3 Ba (1 at 2.77, 1 at 2.92 and 1 at 3.00 Å)", "O8": "2 P at 1.60 Å (131° apart)", "O9": "1 H at 1.19 Å, 1 P at 1.57 Å and 1 V at 2.06 Å (P–O–V 146°)"}, "shortest_distances_of_other_pairs_Å": {"Ba–V": 3.9}, "lowest_mixture_of_other_formulas": [{"formula": "BaV2(P2O7)2", "space_group": "P-1", "share_of_atoms": 0.669, "formation_energy_eV_per_atom": -2.711, "structure_is_from": "the Materials Project"}, {"formula": "VPO4·H2O", "space_group": "C2/c", "share_of_atoms": 0.132, "formation_energy_eV_per_atom": -2.11, "structure_is_by_analogy": true}, {"formula": "Ba2P2O7", "space_group": "Pnma", "share_of_atoms": 0.108, "formation_energy_eV_per_atom": -3.112, "structure_is_from": "the Materials Project"}, {"formula": "Ba3V4(PO4)6", "space_group": "P2_1", "share_of_atoms": 0.091, "formation_energy_eV_per_atom": -2.819, "structure_is_from": "the Materials Project"}], "energy_above_that_mixture_meV_per_atom": -11}, "structure": {"cell": {"a": 4.846, "b": 7.946, "c": 11.333, "alpha": 88.58, "beta": 89.42, "gamma": 87.16}, "sites": [["Ba", "2i", 0.2688, 0.9942, 0.3229], ["V", "1a", 0, 0, 0], ["V", "2i", 0.2815, 0.5051, 0.297], ["H", "1h", 0.5, 0.5, 0.5], ["P", "2i", 0.1813, 0.7052, 0.5507], ["P", "2i", 0.234, 0.3031, 0.8424], ["P", "2i", 0.4747, 0.2427, 0.0746], ["O", "2i", 0.0134, 0.436, 0.8102], ["O", "2i", 0.0799, 0.3194, 0.3743], ["O", "2i", 0.1349, 0.1235, 0.8465], ["O", "2i", 0.1313, 0.6811, 0.4188], ["O", "2i", 0.2319, 0.7981, 0.9652], ["O", "2i", 0.2718, 0.8838, 0.5702], ["O", "2i", 0.3067, 0.0845, 0.0922], ["O", "2i", 0.3247, 0.3532, 0.9718], ["O", "2i", 0.4095, 0.5659, 0.5863], ["O", "2i", 0.4628, 0.3403, 0.1862], ["O", "2i", 0.4901, 0.307, 0.7619]], "relaxed_in": "r²SCAN+U (U = 1 eV on V)", "before_relaxation": {"source": "a calculated one from the Materials Project", "space_group": "P-1", "cell": {"a": 4.921, "b": 8.034, "c": 11.484, "alpha": 88.7, "beta": 89.22, "gamma": 87.06}, "sites": [["Ba", "2i", 0.2708, 0.9942, 0.323], ["V", "1a", 0, 0, 0], ["V", "2i", 0.2824, 0.5057, 0.297], ["H", "1h", 0.5, 0.5, 0.5], ["P", "2i", 0.1821, 0.706, 0.5509], ["P", "2i", 0.2336, 0.3025, 0.843], ["P", "2i", 0.4722, 0.2435, 0.0744], ["O", "2i", 0.0157, 0.4346, 0.8102], ["O", "2i", 0.0791, 0.3187, 0.3753], ["O", "2i", 0.1357, 0.1234, 0.8471], ["O", "2i", 0.1359, 0.6819, 0.4196], ["O", "2i", 0.236, 0.7971, 0.9646], ["O", "2i", 0.2698, 0.8847, 0.5708], ["O", "2i", 0.3047, 0.086, 0.0929], ["O", "2i", 0.323, 0.3539, 0.9719], ["O", "2i", 0.4088, 0.5664, 0.5861], ["O", "2i", 0.4602, 0.3411, 0.1852], ["O", "2i", 0.4892, 0.3048, 0.7629]]}}, "notes_on_the_results": {"notes": ["The lowest orders that were compared lie within 1 meV per magnetic atom of each other, so in this method the crystal would order only below about 10 K, if at all, unless other pairs of spins couple more strongly.", "Through its 8 O, Ba shares edges with 2 Ba, 2 V and 2 P, and corners with 2 Ba, 1 V and 4 P. Through its 6 O, V1 shares edges with 2 Ba, and corners with 6 P. Through its 6 O, V2 shares an edge with 1 Ba, and corners with 1 Ba and 6 P. Through its 4 O, P1 shares edges with 2 Ba, and corners with 1 Ba and 3 V. Through its 4 O, P2 shares corners with 2 Ba, 3 V and 1 P (P–O–P 131°). Through its 4 O, P3 shares corners with 1 Ba, 3 V and 1 P (P–O–P 131°).", "The relaxed crystal is itself among the listed phases, one from the Materials Project, and the Materials Project or the COD lists a sample in its space group.", "The magnetic order is undecided, since the lowest states are too close to rank with confidence.", "Occupations of the d shells' natural orbitals, out of 1 for each spin, with U = 1 eV on V: V1, majority 0.99 × 2, 0.25, 0.19, 0.14 and minority 0.21, 0.18, 0.10, 0.07, 0.05; V2, majority 0.99 × 2, 0.24, 0.19, 0.14 and minority 0.20, 0.18, 0.10, 0.06 × 2.", "The electrons with a U may settle in several states, and this is the lowest that a search found in this cell.", "The band gap is indirect, from the zone-boundary point k = (0.5, 0, 0.5) to Γ. Both edges of the gap belong to the majority spin. The least direct gap within one spin lies at the zone-boundary point k = (0.5, 0, 0.5). Here k is in the reciprocal axes of the conventional cell."]}, "run_times": {"relaxation_and_ground_state": ["The learned potential PET-OMat, first guess at the structure, which DFT may not use (34 atoms): 10 s on 4 vCPUs (Intel Xeon).", "r²SCAN+U single point, 33 runs: from 11 s (34 atoms, 24 k-points, light settings) to 6.1 min (136 atoms, 32 k-points, spin-polarised) on 16 vCPUs, summing to 26 min.", "r²SCAN+U search for the lowest filling of the orbitals, 2 runs (34 atoms, 6 k-points, spin-polarised, light settings): 33 s to 2.7 min each on 4 vCPUs (AMD EPYC).", "r²SCAN+U relaxation (34 atoms, 20 k-points, spin-polarised, 9 steps): 40 s on 16 vCPUs (AMD EPYC).", "r²SCAN+U single point with band energies, 2 runs (34 atoms, 128 k-points, spin-polarised): 97 s (bands at 112 k-points) and 2.1 min (bands at 30 k-points) on 16 vCPUs.", "Together these used 8.3 vCPU-hours."]}}